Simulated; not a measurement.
{"formula": "GdHBrF", "space_group": "R-3m", "property": "one free layer's structure and bands, and the energy to peel it off the crystal", "method": {"name": "r²SCAN+rVV10, with HSE06 for the gap that is marked so", "program": "dft", "known_error": "Layers with moments or a Hubbard U are all but untested against measurement, and in our tests of r²SCAN+rVV10 on others its exfoliation energies lay within the wide scatter of measurements for three crystals and 35% under the one measurement for a fourth, the gaps of 11 monolayers were on average a fifth narrower than tunnelling spectra give on a substrate (which itself narrows them), and the ionisation energies of three dichalcogenides were within 0.15 eV of the usual values on a substrate, so that with the narrow gaps their affinities came out 0.4 to 0.6 eV too large, while wide-gap BN's ionisation energy was 1.5 eV too small. Those tests were all without HSE06."}, "notes": ["The gap is called direct or indirect in the zone of the layer's magnetic cell.", "X lies along the layer's a, and Y along its b.", "The layer's values leave out spin–orbit coupling.", "The free layer keeps the order of spins that it has within the crystal, and no other was tried.", "The shortest contact between the crystal's layers is Br–Br.", "The layer was relaxed with about 14 Å of vacuum between its images, keeping its symmetry, and wasn't tested for distortions or unstable vibrations. Its cell is converged to about 0.3% by its stress, with any steps made between relaxations in fixed cells.", "The space group and the ground state are the bulk crystal's, as are the sizes of the errors in the later notes, though their warnings about the method hold for the layer too.", "The remaining notes are on the crystal's structure and ground state.", "The gap of a halide in r²SCAN+rVV10 is typically 25 to 35% too narrow, by our tests.", "r²SCAN+rVV10 can choose the wrong magnetic order, or give one to a crystal that really has none."], "caution": "Some of these results are doubtful; see the notes after them.", "structure": {"free_layer": {"layer_group_in_its_standard_setting": "p-3m1", "cell": {"a": 6.647, "b": 7.675, "gamma": 90.0}, "columns": ["element", "x", "y", "height_Å", "moment_within_its_sphere_μB"], "atoms": [["Gd", 0.1667, 0.2499, -1.74, -6.85], ["Gd", 0.1667, 0.7499, -1.74, 6.85], ["Gd", 0.6667, 0.4999, -1.74, 6.85], ["Gd", 0.6667, 0.9999, -1.74, -6.85], ["Gd", 0.3332, 0.4999, 1.74, 6.85], ["Gd", 0.3332, 0.9999, 1.74, -6.85], ["Gd", 0.8333, 0.2499, 1.74, -6.85], ["Gd", 0.8333, 0.7499, 1.74, 6.85], ["H", 0.0001, 0.4999, -1.688, 0.0], ["H", 0.0001, 0.9999, -1.688, 0.0], ["H", 0.5001, 0.2499, -1.688, 0.0], ["H", 0.5001, 0.7499, -1.688, 0.0], ["H", 0.4999, 0.2499, 1.688, 0.0], ["H", 0.4999, 0.7499, 1.688, 0.0], ["H", 0.9999, 0.4999, 1.688, 0.0], ["H", 0.9999, 0.9999, 1.688, 0.0], ["Br", 0.3334, 0.4999, -3.71, -0.01], ["Br", 0.3334, 0.9999, -3.71, 0.01], ["Br", 0.8334, 0.2499, -3.71, 0.01], ["Br", 0.8334, 0.7499, -3.71, -0.01], ["Br", 0.1666, 0.2499, 3.71, 0.01], ["Br", 0.1666, 0.7499, 3.71, -0.01], ["Br", 0.6666, 0.4999, 3.71, -0.01], ["Br", 0.6666, 0.9999, 3.71, 0.01], ["F", 0.3334, 0.4999, -0.631, 0.0], ["F", 0.3334, 0.9999, -0.631, 0.0], ["F", 0.8334, 0.2499, -0.631, 0.0], ["F", 0.8334, 0.7499, -0.631, 0.0], ["F", 0.1666, 0.2499, 0.631, 0.0], ["F", 0.1666, 0.7499, 0.631, 0.0], ["F", 0.6666, 0.4999, 0.631, 0.0], ["F", 0.6666, 0.9999, 0.631, 0.0]], "relaxed_in": "r²SCAN+rVV10"}, "bulk_crystal": {"cell": {"a": 3.838, "c": 31.765}, "sites": [["Gd", "6c", 0, 0, 0.1119], ["H", "6c", 0, 0, 0.4469], ["Br", "6c", 0, 0, 0.2834], ["F", "6c", 0, 0, 0.1865]], "relaxed_in": "r²SCAN+rVV10", "starting_structure": "a calculated one, made by putting other elements into a structure from the Materials Project or the Crystallography Open Database and relaxing it with the learned potential PET-OMat"}}, "values": {"exfoliation_energy_meV_per_Å2": 14.4, "exfoliation_energy_meV_per_atom": 23, "layer_band_gap_eV": 3.8, "layer_gap_is_direct": null, "layer_least_direct_gap_eV": 3.81, "layer_least_direct_gap_at": "a point 0.6 of the way from Γ to Y", "layer_band_gap_hse06_eV": 5.75, "layer_ionisation_energy_eV": 7.69, "layer_electron_affinity_eV": 3.89, "layer_magnetic_order": "antiferromagnetic", "layer_thickness_between_outermost_nuclei_Å": 7.42, "layer_strain_when_freed_percent": 0.0, "layer_spacing_in_the_crystal_Å": 10.59, "shortest_contact_between_layers_Å": 3.87}, "ground_state": {"method": "r²SCAN+rVV10", "program": "dft", "energy_above_hull_meV_per_atom": 38, "magnetic_order": "antiferromagnetic"}, "notes_on_the_results": {"notes": ["The layer's gap comes out indirect, with its valence top at a point 0.6 of the way from Γ to Y and its conduction bottom at Γ, but by under 0.1 eV, too little for the method to settle.", "In HSE06, by the DFT code, at the same positions and without spin–orbit coupling, the layer's gap is 5.75 eV. The crystal's gap in HSE06 is 5.43 eV.", "The cell given is the layer's magnetic one, with 4 times the area of its chemical cell."]}, "run_times": {"this_property": ["r²SCAN+rVV10 single point, 7 runs (32 atoms, spin-polarised): from 15 s to 40 s (both of those: 36 k-points) on 16 vCPUs (Intel Xeon), summing to 3.2 min.", "r²SCAN+rVV10 relaxation in a fixed cell, 2 runs (32 atoms, spin-polarised): 23 s (36 k-points, 2 steps) and 30 s (12 k-points, cell with vacuum, 3 steps) on 16 vCPUs (Intel Xeon).", "r²SCAN+rVV10 single point with band energies, 2 runs (32 atoms, 12 k-points, spin-polarised, cell with vacuum): 71 s (bands at 31 k-points) and 1.8 min (bands at 39 k-points) on 16 vCPUs (Intel Xeon).", "HSE06 single point with band energies (32 atoms, 9 k-points, bands at 3 k-points, spin-polarised, cell with vacuum): 2.8 min on 32 vCPUs (Intel Xeon).", "HSE06 single point with band energies (32 atoms, 15 k-points, bands at 1 k-point, spin-polarised): 87 s on 16 vCPUs (Intel Xeon).", "Together these used 3.8 vCPU-hours."]}}